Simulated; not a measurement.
{"property": "hyperfine couplings of a paramagnetic defect, as ESR and ENDOR would see them", "host": "bixbyite Y₂O₃", "formula": "Y2O3", "defect": "a vacancy of Y", "symbol": "v_Y", "charge": 2, "spin_S": "3/2", "lies_on": "site 2 of Y's 2 kinds (6 O at a mean 2.28 Å in the crystal)", "method": "Every coupling is calculated by DFT, and not measured, in the plane-wave PAW program VASP 6.6.1 (a patched build), with the tensors as in Szász, Hornos, Marsman and Gali (Phys. Rev. B 88, 075202). Each is under its method's name: the screened hybrid HSE06; DD-PBE0, an unscreened hybrid with a share of 1/ε∞ = 0.267 of exact exchange (with ε∞ from r²SCAN in our DFT code); the meta-GGA r²SCAN; or the GGA PBEsol. With less exact exchange a trapped carrier tends to spread further. The cell has 160 sites, on r²SCAN's lattice from our DFT code, with the Γ point alone, a cutoff of 400 eV and the PAW files O and Y_sv. The starting structure and the spin came from an earlier search over sites, shapes and spins, in r²SCAN and HSE06 in our DFT code. HSE06 relaxed it at that spin, aiming at forces under 0.05 eV/Å. Each method was then made self-consistent at that one structure and spin, from HSE06's orbitals. The contact term includes VASP's perturbative term for the core's polarisation at O, which VASP finds with a GGA's potential in every method. It leaves out the frozen core's polarisation at Y. No zero-field splitting is given, since this method can't give one for spins on heavier atoms or on separate anions. The calculation is scalar-relativistic, with no spin–orbit coupling, and so has no g shift and no orbital term. It has no vibrations either. Nuclear spins, moments and abundances are from EasySpin's table, after Stone (IAEA INDC(NDS)-0658 and 0650).", "lab_check": "For nuclei other than transition-metal guests' own, the method passed its check against 73 measured couplings of 45 centres: HSE06's median error in a coupling's size was 7%, with 65 within 30%. DD-PBE0's was 7%, r²SCAN's 10% and PBEsol's 19%. HSE06's median error in 16 measured quadrupole couplings' sizes was 8%, and 58 of 71 centres had the point group of their source's model. Signs weren't checked, and many of the measured values were read from abstracts or from others' tables. Another 8 measured centres have no finished calculation.", "known_error": "In tests in HSE06 on a few centres, the largest coupling of the atom with the most spin changed by up to 7% in a cell twice as large (5 centres, in SiC, AlN, Si₃N₄ and HfO₂), by up to 3% with a higher cutoff and finer grids (9 centres), and by under 1% when relaxed further (10). In the first two of those tests, weaker couplings changed by up to 11% and 6%. All of those were at the Γ point. For five more centres in smaller cells of InGaZnO₄, In₂O₃ and ZnO, three of them at a mean-value point, the higher cutoff and finer grids changed none by over 4%. In narrower gaps the spin reaches further, and the errors are larger: for Se⁺ in Si, in PBEsol, 512 sites on a mesh changed the nearest Si's coupling by about 20%, and a weaker one by over a factor of two. Each PAW file was tested on a few small radicals or free ions, against all-electron X2C in PySCF in the same functional, with the coupling's operator by our own code. Each isotope below has VASP's error in a for the worst test with s-like spin, and for the worst with pure p or d spin, whose a comes from polarisation alone, where there was such a test. Those errors are percentages of the all-electron HSE06 value, and a positive one lies on the side away from zero. With p or d spin, much of r²SCAN's and PBEsol's difference from HSE06 in a is this error in the core's treatment, so b and the atoms' spins compare the functionals more fairly. The field gradients weren't tested in that way. Quadrupole couplings of B, Zn, Ga, Ge and In may be somewhat off. Searching 61 defects again, with three times the random moves, found a lower state at 7 of their 183 stable charges (4%).", "definitions": "Couplings are for H = S·A·I, with the state's whole spin S, and include the sign of the isotope's magnetic moment. The isotropic part a is the contact term. The axial part b is half of the dipolar principal value of largest size, so an axial tensor has a + 2b along its axis and a − b across it. At g = 2, 28.0 MHz splits a line by 1 mT. Vzz is the electric field gradient's principal value of largest size, and η is |Vxx − Vyy|/|Vzz|. In the methods other than HSE06, b and Vzz are from the principal values whose axes lie nearest to HSE06's. An atom's spin is the net spin, in electrons, of all the space that is nearer to it than to any other atom, so a vacancy's is shared among its neighbours. The parts by angular momentum are those within its PAW sphere, which misses much of a diffuse orbital and can take in some of a neighbour's. Places are in Å from the defect's middle. They and the axes are in the Cartesian frame of the primitive cell below. A small v is a vacancy.", "notes": ["The search left doubts about this state, such as whether the rearranged host holds its carrier as much as the defect does, or whether it's the lowest.", "Another state, with Sz = 1/2, was relaxed too, and in HSE06 lies 0.00 eV above this one, which is too close to tell which is the ground state. That one has opposed spins, and so is a mixture of spin states, whose own energies usually lie further apart."], "structure_in_HSE06": {"in_words": "A 6-fold site of Y is empty. Of the host's other atoms, these have drawn together: O–O from 3.12 to 1.32 Å. Of the host's other atoms, these have drawn apart: Y–O from 2.33 to 3.38 Å and Y–O from 2.33 to 3.37 Å.", "atoms_as_element_x_y_z_spin": ["O 1.89 0.43 -0.50 0.48", "O 1.89 -0.44 0.50 0.48", "O -1.32 -1.61 1.38 0.05", "O -1.32 1.61 -1.38 0.05", "O -0.94 1.46 1.87 0.91", "O -0.94 -1.45 -1.87 0.91"]}, "spin_on_all_atoms_by_element": {"HSE06": {"O": 3.03, "Y": -0.03}, "DD-PBE0": {"O": 3.03, "Y": -0.03}, "r²SCAN": {"O": 3.05, "Y": -0.05}, "PBEsol": {"O": 3.04, "Y": -0.04}}, "isotopes": {"¹⁷O": {"I": "5/2", "γ/2π_MHz/T": -5.774, "Q_barn": -0.0256, "natural_abundance_percent": 0.038, "tests_on_radicals": {"with s-like spin": {"all_electron_a_in_HSE06_MHz": -275, "VASP's_error_percent": {"HSE06": 3, "r²SCAN": 15, "PBEsol": 6}}, "with pure p spin": {"all_electron_a_in_HSE06_MHz": -58.8, "VASP's_error_percent": {"HSE06": 5, "r²SCAN": 69, "PBEsol": 19}}, "VASP's_error_in_b_in_HSE06_percent": 2}}, "⁸⁹Y": {"I": "1/2", "γ/2π_MHz/T": -2.095, "natural_abundance_percent": 100.0, "tests_on_radicals": {"with pure d spin": "none", "with s-like spin": {"all_electron_a_in_HSE06_MHz": -782, "VASP's_error_percent": {"HSE06": 3, "r²SCAN": 4, "PBEsol": 3}}, "VASP's_error_in_b_in_HSE06_percent": 8}}}, "about_the_shells": "No symmetry was imposed on the runs. The approximate point group has those of the crystal's operations that keep the nearby atoms within 0.07 Å (0.2 Å in a flexible network, if its bonds match), and the main spins and their couplings within 15%, in HSE06 or on a mesh if one was run. Spins and tensors are averaged over it, since the supercell and its k-point often have less symmetry than the defect. Where they split like nuclei by more than that, the group found is too low. A shell is the nuclei of one element that lie about as far from the defect's middle and whose principal values match within about 5% of the largest, by symmetry or by chance. Its values are their mean, and its place, neighbours and axis are those of one of them. Only the defect's own atoms, those with the most spin and the most strongly coupled are given, and none that lies nearly as close to the defect's image in the next cell. The values are for one frozen structure, whose spin can be gathered on fewer atoms than ESR finds. A real centre that hops or tunnels between like distortions shows their average, and one on another of the host's sites may differ.", "approximate_point_group": "C2", "shells": [{"nucleus": "¹⁷O", "count": 2, "role": "the one with the most spin in HSE06", "place_Å": "-0.94 -1.45 -1.87", "neighbours": "3 Y at 2.28 to 2.40 Å", "spin_on_each_atom": {"HSE06": 0.907, "DD-PBE0": 0.917, "r²SCAN": 0.81, "PBEsol": 0.619}, "spin_in_its_sphere_in_HSE06": {"s": 0.012, "p": 0.694}, "isotropic_a_MHz": {"HSE06": -13.8, "DD-PBE0": -14.3, "r²SCAN": -29.2, "PBEsol": -7.04}, "core's_part_of_a_in_HSE06_MHz": 35.9, "axial_b_MHz": {"HSE06": -42.7, "DD-PBE0": -43.1, "r²SCAN": -38.7, "PBEsol": -28.4}, "principal_values_in_HSE06_MHz": [-99.2, 29.1, 28.6], "axis_of_b_in_HSE06": "0.57 0.66 0.50", "quadrupole_coupling_eQVzz/h_MHz": {"HSE06": -16.6, "DD-PBE0": -16.8, "r²SCAN": -14.9, "PBEsol": -10.7}, "η_in_HSE06": 0.01}, {"nucleus": "¹⁷O", "count": 2, "place_Å": "1.89 -0.44 0.50", "from_the_nearest_atom_with_the_most_spin_Å": 3.67, "neighbours": "1 O at 1.32 Å and 2 Y at 2.57 to 2.62 Å", "spin_on_each_atom": {"HSE06": 0.481, "DD-PBE0": 0.482, "r²SCAN": 0.468, "PBEsol": 0.485}, "spin_in_its_sphere_in_HSE06": {"s": 0.009, "p": 0.398}, "isotropic_a_MHz": {"HSE06": -15.4, "DD-PBE0": -15.9, "r²SCAN": -22.8, "PBEsol": -7.38}, "core's_part_of_a_in_HSE06_MHz": 23.1, "axial_b_MHz": {"HSE06": -28.1, "DD-PBE0": -28.2, "r²SCAN": -27.4, "PBEsol": -24.0}, "principal_values_in_HSE06_MHz": [-71.6, 13.3, 12.0], "axis_of_b_in_HSE06": "1.00 0.01 -0.01", "quadrupole_coupling_eQVzz/h_MHz": {"HSE06": 15.0, "DD-PBE0": 15.1, "r²SCAN": 14.7, "PBEsol": 13.1}, "η_in_HSE06": 0.93}, {"nucleus": "¹⁷O", "count": 2, "place_Å": "-1.32 1.61 -1.38", "from_the_nearest_atom_with_the_most_spin_Å": 3.13, "neighbours": "3 Y at 2.17 to 2.23 Å", "spin_on_each_atom": {"HSE06": 0.053, "DD-PBE0": 0.047, "r²SCAN": 0.103, "PBEsol": 0.159}, "spin_in_its_sphere_in_HSE06": {"s": 0.001, "p": 0.049}, "isotropic_a_MHz": {"HSE06": -2.59, "DD-PBE0": -2.5, "r²SCAN": -5.03, "PBEsol": -2.71}, "core's_part_of_a_in_HSE06_MHz": 2.63, "axial_b_MHz": {"HSE06": -2.58, "DD-PBE0": -2.33, "r²SCAN": -4.73, "PBEsol": -6.93}, "principal_values_in_HSE06_MHz": [-7.75, -0.51, 0.49], "axis_of_b_in_HSE06": "-0.52 0.79 -0.33", "quadrupole_coupling_eQVzz/h_MHz": {"HSE06": 1.03, "DD-PBE0": 1.01, "r²SCAN": 1.48, "PBEsol": 1.72}, "η_in_HSE06": 0.86}, {"nucleus": "¹⁷O", "count": 2, "place_Å": "4.40 1.38 -1.59", "from_the_nearest_atom_with_the_most_spin_Å": 6.05, "neighbours": "4 Y at 2.28 to 2.31 Å", "spin_on_each_atom": {"HSE06": 0.016, "DD-PBE0": 0.015, "r²SCAN": 0.023, "PBEsol": 0.033}, "spin_in_its_sphere_in_HSE06": {"p": 0.014}, "isotropic_a_MHz": {"HSE06": -1.0, "DD-PBE0": -0.99, "r²SCAN": -1.52, "PBEsol": -0.84}, "core's_part_of_a_in_HSE06_MHz": 0.79, "axial_b_MHz": {"HSE06": -1.02, "DD-PBE0": -0.98, "r²SCAN": -1.39, "PBEsol": -1.75}, "principal_values_in_HSE06_MHz": [-3.04, 0.02, 0.01], "axis_of_b_in_HSE06": "0.83 0.34 -0.44", "quadrupole_coupling_eQVzz/h_MHz": {"HSE06": 0.94, "DD-PBE0": 0.95, "r²SCAN": 1.08, "PBEsol": 1.1}, "η_in_HSE06": 0.75}, {"nucleus": "⁸⁹Y", "count": 2, "place_Å": "-2.40 -0.13 2.63", "from_the_nearest_atom_with_the_most_spin_Å": 2.29, "neighbours": "6 O at 2.22 to 2.32 Å", "spin_on_each_atom": {"HSE06": -0.008, "DD-PBE0": -0.008, "r²SCAN": -0.011, "PBEsol": -0.01}, "spin_in_its_sphere_in_HSE06": {"s": -0.001, "p": -0.005, "d": -0.01, "f": 0.001}, "isotropic_a_MHz": {"HSE06": 2.2, "DD-PBE0": 2.2, "r²SCAN": 2.38, "PBEsol": 1.9}, "axial_b_MHz": {"HSE06": 0.08, "DD-PBE0": 0.09, "r²SCAN": 0.09, "PBEsol": 0.06}, "principal_values_in_HSE06_MHz": [2.37, 2.16, 2.07], "axis_of_b_in_HSE06": "0.82 0.34 -0.47"}, {"nucleus": "⁸⁹Y", "count": 2, "place_Å": "0.42 3.09 2.71", "from_the_nearest_atom_with_the_most_spin_Å": 2.28, "neighbours": "6 O at 2.23 to 2.32 Å", "spin_on_each_atom": {"HSE06": -0.002, "DD-PBE0": -0.002, "r²SCAN": -0.005, "PBEsol": -0.004}, "spin_in_its_sphere_in_HSE06": {"s": -0.001, "p": -0.001, "d": -0.004, "f": 0.001}, "isotropic_a_MHz": {"HSE06": 1.67, "DD-PBE0": 1.65, "r²SCAN": 1.91, "PBEsol": 1.65}, "axial_b_MHz": {"HSE06": -0.32, "DD-PBE0": -0.32, "r²SCAN": -0.33, "PBEsol": -0.29}, "principal_values_in_HSE06_MHz": [2.04, 1.95, 1.03], "axis_of_b_in_HSE06": "0.83 0.52 -0.21"}, {"nucleus": "⁸⁹Y", "count": 2, "place_Å": "-2.32 2.63 0.30", "from_the_nearest_atom_with_the_most_spin_Å": 2.4, "neighbours": "6 O at 2.20 to 2.40 Å", "spin_on_each_atom": {"HSE06": -0.004, "DD-PBE0": -0.003, "r²SCAN": -0.005, "PBEsol": -0.005}, "spin_in_its_sphere_in_HSE06": {"s": -0.001, "p": -0.001, "d": -0.005, "f": 0.001}, "isotropic_a_MHz": {"HSE06": 1.18, "DD-PBE0": 1.16, "r²SCAN": 1.33, "PBEsol": 1.34}, "axial_b_MHz": {"HSE06": -0.21, "DD-PBE0": -0.21, "r²SCAN": -0.24, "PBEsol": -0.18}, "principal_values_in_HSE06_MHz": [1.42, 1.38, 0.76], "axis_of_b_in_HSE06": "0.19 -0.23 0.95"}, {"nucleus": "⁸⁹Y", "count": 2, "place_Å": "3.10 2.75 -0.27", "from_the_nearest_atom_with_the_most_spin_Å": 4.75, "neighbours": "6 O at 2.18 to 2.62 Å", "spin_on_each_atom": {"HSE06": -0.001, "DD-PBE0": -0.001, "r²SCAN": -0.001, "PBEsol": 0.0}, "spin_in_its_sphere_in_HSE06": {"d": -0.001}, "isotropic_a_MHz": {"HSE06": 0.42, "DD-PBE0": 0.41, "r²SCAN": 0.6, "PBEsol": 0.51}, "axial_b_MHz": {"HSE06": -0.08, "DD-PBE0": -0.08, "r²SCAN": -0.07, "PBEsol": -0.13}, "principal_values_in_HSE06_MHz": [0.51, 0.5, 0.26], "axis_of_b_in_HSE06": "0.46 0.88 -0.08"}], "agreement_between_methods": {"about": "Each is against HSE06. The overlap is 1 − Σ|s − s′|/Σ(|s| + |s′|) over all atoms, and is 1 where their spins are the same. The counts and the mean are over the shells above that have a principal value of 5 MHz or more in HSE06, and the mean is of the changes' sizes, in the principal value whose axis lies nearest to that of HSE06's largest. DD-PBE0 has nearly HSE06's share of exact exchange in this host, so their agreement is little test.", "DD-PBE0": {"overlap_of_the_atoms'_spins": 0.99, "shells_with_the_same_sign_of_a": "3 of 3", "same_strongest_shell": true, "mean_change_in_the_largest_principal_value_percent": 3}, "r²SCAN": {"overlap_of_the_atoms'_spins": 0.92, "shells_with_the_same_sign_of_a": "3 of 3", "same_strongest_shell": true, "mean_change_in_the_largest_principal_value_percent": 34}, "PBEsol": {"overlap_of_the_atoms'_spins": 0.81, "shells_with_the_same_sign_of_a": "3 of 3", "same_strongest_shell": true, "mean_change_in_the_largest_principal_value_percent": 57}}, "host_crystal": {"space_group": "Ia-3", "primitive_cell_Å": ["5.3045 5.3045 5.3045", "5.3045 -5.3045 -5.3045", "-5.3045 5.3045 -5.3045"], "supercell_matrix": [[-1, 1, 0], [0, -1, 1], [1, 2, 1]], "nearest_image_Å": 15}, "run_times": ["a rough start in PBEsol or PBEsol+U, an HSE06 relaxation, and the couplings in HSE06 and then in the three other methods, in VASP (159 atoms): 15,907 s on 32 vCPUs (AMD EPYC).", "a rough start in PBEsol or PBEsol+U and an HSE06 relaxation of the other state, in VASP (159 atoms): 9,298 s on 32 vCPUs (AMD EPYC)."]}